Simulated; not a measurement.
{"property": "core-level binding energies and their shifts (XPS)", "surface": "bare Ir(111)", "species": "CO (carbon monoxide), adsorbed whole. Its C is bonded to 1 Ir of the surface.", "structure_from": "r²SCAN+rVV10 in our DFT code relaxed it, after a search with a learned potential. It's the lowest structure found in which the adsorbate stays whole, and its reactions, which may lead lower, weren't searched for. In that functional it lies at -2.30 eV from the clean slab and the free adsorbate.", "series": ["Core levels after adsorption of light diatomic gases on bare Ir(111), changing the molecule", "Core levels after adsorption of CO on the close-packed faces of bare metals, changing the metal"], "slab": "The slab was cut from the bulk crystal, with 4 atomic layers. The lowest 2 are held at the bulk's places. Here its cell has 64 Ir, C and O in all, on 1.02 nm², which makes 0.98 of the added species per nm².", "definition": "A binding energy is the energy that takes one electron out of that atom's core shell, with the other electrons relaxed and the nuclei held, as in the main line of an X-ray photoelectron spectrum (XPS). It counts from the Fermi level. For a shift from a gas, the clean face's work function is added. A shift is this line less the other, so that a positive one is a higher binding energy. Its initial-state part is the change in the depth of the shell's Kohn–Sham level without a hole, and its final-state part is the rest, which is negative where the hole is better screened. Satellites, multiplets and vibrations are left out.", "method": "Plane-wave PAW DFT in VASP 6.6.1, in r²SCAN, RPBE and PBEsol, all on that one structure, with a cutoff of 450 eV, real-space projectors, Gaussian smearing of 0.15 eV, a shifted 3×3 mesh, and the Coulomb kernel cut off across the vacuum. The PAW files are Ir, C and O. Each energy is the difference of two self-consistent total energies, with and without the hole (ΔSCF). The hole is spherical and has no spin, and the rest of the core is frozen. The runs have no spin. The electron goes to the Fermi level. Our own classical correction, for a charge and its mirror image with the calculated dipole, takes out the repulsion of the hole's periodic images. Charges are Bader's, from critic2, and count the hole's own. They're only a rough guide to a shift, since a hole makes its atom's basin swell, and the border between two atoms of one element moves easily. So a species' gain of Bader electrons overstates what the hole draws from the slab, most of all where its atom is bonded to the surface. A bond here is a distance within about 0.4 Å of the sum of two covalent radii.", "scale": "The calculation gives only differences, so each functional is made to match one measured line of each element, which no shift depends on: C 1s at 290.84 eV in CH4 gas (as given by Wang and Chong, 2025); O 1s at 539.9 eV in H2O gas (as given by Ozaki et al., 2016); Ir 4f7/2 at 60.8 eV from the Fermi level in iridium (as given by the X-Ray Data Booklet).", "known_errors": "Our lab check was on faces of metals, clean and with atoms or small molecules. r²SCAN missed 19 measured shifts of the substrate's own top atoms by 0.07 eV on average, or 20% of their mean size (RPBE by 0.06 eV and PBEsol by 0.06 eV), and by 0.1 at most, and had the right sign in 15 of the 15 of 0.2 eV or more. It missed 34 binding energies by 0.20 eV on average, or 0.05% (RPBE by 0.26 eV and PBEsol by 0.27 eV), and by 0.7 at most. In a change of those from one species or surface to another it missed by 0.29 eV, or 23% of the changes' mean size. That met our own marks. On the molecules by which we chose the PAW files, r²SCAN's shifts differed on average from those of all-electron PySCF, whose whole core relaxes, by 0.05 eV for C (1%; 10 molecules; 0.03 eV in the final-state part alone) and 0.03 eV for O (2%; 8 molecules; 0.05 eV in the final-state part alone). No all-electron calculation has tested the frozen core of Ir. In tests on Al, Cu or Ru, a line moved by 0.02 eV on average and 0.07 at most with the holes twice as far apart, at the same coverage (6 holes, in PBEsol); by 0.01 eV on average and 0.02 at most with a finer k-mesh (6 holes, in PBEsol); by 0.04 eV on average and 0.14 at most with a cutoff of 600 eV and exact projectors (6 holes, in r²SCAN). At the top of a tall species the holes' distance moved one by 0.11 eV. No thicker slab of a metal was tested. No shift of a surface species from a free molecule was checked against measurements, and such a one also has the error of the face's vacuum level. The lines are for this coverage, and include the field of the species in the other cells. In three PBEsol tests outside metals, a quarter of the coverage moved a line by 0.14 to 0.37 eV, or 14 to 27% of the species' change to the vacuum level. A line also depends on its structure: bonds 0.02 Å shorter moved one molecule's Hf 4f by 0.22 eV.", "substrate": {"about": "Its own lines are of a hole in a supercell of 64 atoms of the bulk crystal, at the slab's calculated lattice. The scales' crystals have lattices of their own, so even a pure metal's line can differ a little from the one that sets its scale.", "binding_energy_eV": {"Ir 4f7/2": {"r²SCAN": 60.81, "RPBE": 60.81, "PBEsol": 60.81}}, "clean_face's_work_function_eV": {"r²SCAN": 5.56, "RPBE": 5.35, "PBEsol": 5.64}, "work_function_with_the_species_in_r²SCAN_eV": 5.66}, "lines": [{"line": "C 1s", "atom": "C1", "which_is": "C in CO, bonded to O, and to Ir of the surface", "atoms_like_it_with_itself": 1, "bond_lengths_ang": {"O": [1.15], "surface Ir": [1.83]}, "height_over_the_clean_face's_outermost_heavy_atom_ang": 2.1, "binding_energy_eV": {"r²SCAN": 286.12, "RPBE": 285.94, "PBEsol": 286.13}, "shifts": [{"from": "free CO's C bonded to O", "eV": {"r²SCAN": -4.66, "RPBE": -4.82, "PBEsol": -4.61}, "initial-state_part_in_r²SCAN_eV": 1.11, "final-state_part_in_r²SCAN_eV": -5.77}], "in_r²SCAN": {"bader_charge_without_and_with_the_hole_e": [1.02, 0.3], "species'_gain_of_bader_electrons_with_the_hole": 1.08, "correction_for_the_hole's_images_already_included_eV": -0.01}}, {"line": "O 1s", "atom": "O2", "which_is": "O in CO, bonded to C", "atoms_like_it_with_itself": 1, "bond_lengths_ang": {"C": [1.15]}, "height_over_the_clean_face's_outermost_heavy_atom_ang": 3.2, "binding_energy_eV": {"r²SCAN": 532.08, "RPBE": 532.05, "PBEsol": 532.11}, "shifts": [{"from": "free CO's O bonded to C", "eV": {"r²SCAN": -5.01, "RPBE": -5.15, "PBEsol": -4.99}, "initial-state_part_in_r²SCAN_eV": -0.34, "final-state_part_in_r²SCAN_eV": -4.67}], "in_r²SCAN": {"bader_charge_without_and_with_the_hole_e": [-1.12, -0.7], "species'_gain_of_bader_electrons_with_the_hole": 0.87, "correction_for_the_hole's_images_already_included_eV": -0.03}}, {"line": "Ir 4f7/2", "atom": "Ir3", "which_is": "surface Ir bonded to 9 Ir, and to C of the species", "atoms_like_it_with_itself": 1, "bond_lengths_ang": {"Ir": "2.74 to 2.84", "species C": [1.83]}, "height_over_the_clean_face's_outermost_heavy_atom_ang": 0.2, "binding_energy_eV": {"r²SCAN": 61.08, "RPBE": 61.04, "PBEsol": 61.01}, "shifts": [{"from": "the substrate's own line", "eV": {"r²SCAN": 0.27, "RPBE": 0.23, "PBEsol": 0.2}, "initial-state_part_in_r²SCAN_eV": -0.07, "final-state_part_in_r²SCAN_eV": 0.34}], "in_r²SCAN": {"bader_charge_without_and_with_the_hole_e": [0.09, -0.08], "correction_for_the_hole's_images_already_included_eV": 0.0}}], "agreement_of_the_functionals": {"shifts_whose_sign_they_agree_on": 3, "shifts_whose_sign_they_disagree_on": 0, "their_mean_span": "0.15 eV, or 4% of the shifts' mean size"}, "clean_face's_top_atoms'_binding_energies_in_r²SCAN_eV": ["Ir bonded to 9 Ir, 0.0 Å deep: 60.34", "Ir bonded to 12 Ir, 2.2 Å deep: 60.96"], "structure": {"about": "In Å, with z along the outward normal. The atoms with lines are numbered, and the rest of the species and the slab's nearest atoms follow.", "cell_ang": [[10.844, 0.0, 0.0], [-5.422, 9.391, 0.0], [0.0, 0.0, 20.0]], "atoms": ["C1 0.00 0.00 0.00", "O2 0.00 0.00 1.15", "Ir3 0.00 0.00 -1.83", "Ir 1.36 2.37 -2.06", "Ir -1.37 -2.37 -2.06", "Ir 2.74 0.00 -2.06", "Ir -2.74 -0.01 -2.06", "Ir -1.36 2.37 -2.06", "Ir 1.37 -2.37 -2.06", "Ir 1.35 0.77 -4.22", "Ir -1.34 0.77 -4.22", "Ir 0.00 -1.55 -4.22"]}, "run_times": ["the ground state of a slab in VASP, in PBEsol and then RPBE and then r²SCAN (66 atoms): 1,830 s on 16 vCPUs (AMD EPYC).", "a core hole of a slab in VASP, in PBEsol and then RPBE and then r²SCAN, 3 runs (66 atoms): 1,488 to 1,956 s each on 16 vCPUs (AMD EPYC, Intel Xeon)."]}